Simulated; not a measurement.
{"material": "GaN with Li on 12.5% of the cation sites and Zr on 25% of the cation sites, stress-free", "wanted": "its permittivity, stiffness and piezoelectric constants", "series": ["GaN with 6 Li on cation sites and 12 X on cation sites, in a cell of 48 formula units, stress-free: the element X changes", "GaN with n Li on cation sites and 2n Zr on cation sites, in a cell of 48 formula units, stress-free: the number n changes"], "method": "Plane-wave PAW DFT in our DFT code, at 0 K, in a neutral periodic cell of 48 formula units, Ga30Zr12Li6N48, with a smooth cutoff centred at 570 eV (510 in HSE06). Structures were searched with the learned potential PET-MAD, and relaxed on the forces of r²SCAN+rVV10. The cations are in one fixed quasi-random arrangement. The cell's a and c are relaxed, and it keeps its hexagonal shape. Values in r²SCAN, PBEsol, LDA and HSE06 are each relaxed again in that functional, on its own lattice. Gaps are between the last filled and the first empty level on four k-points that include Γ, after a search for lower electronic states. Optical permittivities and Born charges are by perturbation theory, on k-points that our DFT code refines. The ions' harmonic response, the stiffness and the Berry phases are by finite differences on a shifted 2×2×2 k-mesh, and in HSE06 on those four points.", "definitions": "Permittivities are relative and at fixed strain, stiffnesses are at fixed field, and piezoelectric constants are the proper ones. All are those of one domain, with no part from moving walls, hopping defects or a change of phase. Axis 3 is c, from a cation to the anion that it bonds along c, and the tensors are averaged about it. d33f = e33/C33 and e31f = e31 − e33·C13/C33 are a clamped film's, kt² = e33²/(e33² + ε₀·ε33·C33), and the sound speed is the longitudinal one at open circuit. The effective polar frequency is that at which one vibration with all the Born charges' strength would give the ions' part of the permittivity. The shifts are means along axis 3, for a field or a strain along it, and linearity is tested only there. Coordinations are Hoppe's effective ones.", "known_errors": ["Mean errors of r²SCAN+rVV10 against measurements at room temperature, with marks that were set beforehand: undoped wurtzites' stiffness, 5% on 15 values (mark 10%); undoped wurtzites' piezoelectric constants, 17% on 6 values (mark 20%); undoped wurtzites' static permittivity, 8% on 5 values (mark 15%); d33 in wurtzite alloys other than AlScN, 57% on 4 values (mark 30%), which misses; their gain in d33, 37% on 6 changes with doping (mark 50%); wurtzites' optical permittivity, 12% on 11 values (mark 10%) and 37% on 5 changes with doping (mark 50%), which misses.", "For GaN alone, the sizes were off by these amounts: static permittivity +0 to +1% (2 values); stiffness −2 to +5% (5 values); optical permittivity +1% (1 value).", "Most alloys' measured values are films' or resonators', and laboratories differ by up to about half, so that error may not all be the method's. Strained films, GaN's piezoelectric constants and hosts other than AlN, GaN and ZnO weren't checked against measurements.", "Against denser k-meshes, in three alloys, the semilocal permittivities, stiffnesses and e33 moved by 0.2% at most, and the shears' e by under 2%.", "In 8 polar cells VASP, along our DFT code's patterns of shifts, differed on average by 12.6% in the ions' part of ε33, 1.2% in e33 and 0.3% in C33.", "In 12 nitride alloys, the standard deviation between two or three quasi-random arrangements was 0 to 8% in e33, 1 to 12% in d33f and 0 to 5% in ε33."], "phases": {"wurtzite": {"static_permittivity_33": {"r²SCAN+rVV10": 18.49, "r²SCAN": 18.25, "PBEsol": 20.45, "LDA": 20.42, "HSE06": 18.8}, "static_permittivity_11": {"r²SCAN+rVV10": 11.4, "r²SCAN": 11.46, "PBEsol": 12.1, "LDA": 11.83, "HSE06": 11.06}, "optical_permittivity_33": {"r²SCAN+rVV10": 6.28, "r²SCAN": 6.23, "PBEsol": 6.93, "LDA": 6.83, "HSE06": 5.8}, "optical_permittivity_11": {"r²SCAN+rVV10": 6.03, "r²SCAN": 5.99, "PBEsol": 6.59, "LDA": 6.53, "HSE06": 5.58}, "e33_C_per_m2": {"r²SCAN+rVV10": 2.78, "r²SCAN": 2.65, "PBEsol": 2.87, "LDA": 2.87, "HSE06": 2.82}, "e31_C_per_m2": {"r²SCAN+rVV10": -0.52, "r²SCAN": -0.47, "PBEsol": -0.53, "LDA": -0.62, "HSE06": -0.48}, "e15_C_per_m2": {"r²SCAN+rVV10": -0.22, "r²SCAN": -0.2, "PBEsol": -0.22, "LDA": -0.25, "HSE06": -0.18}, "d33_pm_per_V": {"r²SCAN+rVV10": 27.5, "r²SCAN": 27.0, "PBEsol": 31.4, "LDA": 28.0, "HSE06": 29.7}, "d31_pm_per_V": {"r²SCAN+rVV10": -9.2, "r²SCAN": -8.9, "PBEsol": -10.5, "LDA": -9.8, "HSE06": -9.6}, "d15_pm_per_V": {"r²SCAN+rVV10": -3.0, "r²SCAN": -2.7, "PBEsol": -3.1, "LDA": -3.4, "HSE06": -2.4}, "d33f_pm_per_V": {"r²SCAN+rVV10": 16.13, "r²SCAN": 15.96, "PBEsol": 18.03, "LDA": 16.04, "HSE06": 17.43}, "e31f_C_per_m2": {"r²SCAN+rVV10": -2.23, "r²SCAN": -2.12, "PBEsol": -2.36, "LDA": -2.37, "HSE06": -2.29}, "thickness_coupling_kt2_percent": {"r²SCAN+rVV10": 21.5, "r²SCAN": 20.8, "PBEsol": 22.2, "LDA": 20.3, "HSE06": 22.8}, "C33_GPa": {"r²SCAN+rVV10": 173, "r²SCAN": 166, "PBEsol": 159, "LDA": 179, "HSE06": 162}, "C11_GPa": {"r²SCAN+rVV10": 251, "r²SCAN": 248, "PBEsol": 238, "LDA": 251, "HSE06": 254}, "C12_GPa": {"r²SCAN+rVV10": 122, "r²SCAN": 117, "PBEsol": 116, "LDA": 125, "HSE06": 118}, "C13_GPa": {"r²SCAN+rVV10": 106, "r²SCAN": 103, "PBEsol": 101, "LDA": 109, "HSE06": 104}, "C44_GPa": {"r²SCAN+rVV10": 74, "r²SCAN": 73, "PBEsol": 69, "LDA": 72, "HSE06": 77}, "sound_speed_along_c_km_per_s": {"r²SCAN+rVV10": 6.32, "r²SCAN": 6.2, "PBEsol": 6.11, "LDA": 6.3, "HSE06": 6.19}, "gap_eV": {"r²SCAN+rVV10": 2.01, "r²SCAN": 2.0, "PBEsol": 1.6, "LDA": 1.6, "HSE06": 2.77}, "lattice_constants_A": {"r²SCAN+rVV10": [3.33, 5.112], "r²SCAN": [3.335, 5.139], "PBEsol": [3.332, 5.105], "LDA": [3.305, 5.048], "HSE06": [3.336, 5.121]}, "what_explains_them_in_r²SCAN+rVV10": {"c_over_a": 1.535, "mean_u": 0.3944, "least_and_most_buckling_of_a_column_A": [0.36, 0.64], "volume_per_cation_site_A3": 24.54, "density_g_per_cm3": 5.499, "by_element": {"Ga": {"coordination": 3.9, "bond_A": 1.958, "bader_charge_e": 1.64, "born_charge_11_33_e": [2.76, 2.91], "shift_against_N_pm_per_MV_per_cm": 0.38, "shift_against_N_pm_per_percent_of_strain": 0.98}, "Li": {"coordination": 3.8, "bond_A": 2.087, "bader_charge_e": 0.88, "born_charge_11_33_e": [0.95, 1.04], "shift_against_N_pm_per_MV_per_cm": 0.9, "shift_against_N_pm_per_percent_of_strain": 1.73}, "Zr": {"coordination": 4.0, "bond_A": 2.065, "bader_charge_e": 2.29, "born_charge_11_33_e": [3.87, 4.41], "shift_against_N_pm_per_MV_per_cm": 0.75, "shift_against_N_pm_per_percent_of_strain": 3.03}, "N": {"coordination": 3.8, "bond_A": 1.994, "bader_charge_e": -1.71, "born_charge_11_33_e": [-2.81, -3.05]}}, "largest_shear_stress_that_the_held_shape_leaves_GPa": 0.4, "effective_polar_frequency_11_33_per_cm": [519, 372], "ions'_part_of_the_permittivity_33": {"linear": 12.21, "between fields of ±1 MV/cm": 12.25}, "with_the_ions_clamped": {"e33_C_per_m2": -0.8, "C33_GPa": 357}, "ions'_part_of_e33_C_per_m2": {"linear": 3.58, "between strains of ±0.5%": 3.57}}}}, "changes": {"from": "GaN, stress-free", "the wurtzite phase's static permittivity along c": {"r²SCAN+rVV10": 7.95, "r²SCAN": 7.62, "PBEsol": 9.26, "LDA": 9.72, "HSE06": 8.52, "methods_agree_on_the_sign": "yes"}, "the wurtzite phase's e33, in C/m²": {"r²SCAN+rVV10": 1.99, "r²SCAN": 1.92, "PBEsol": 2.12, "LDA": 2.06, "HSE06": 2.05, "methods_agree_on_the_sign": "yes"}, "the wurtzite phase's d33 with its plane clamped, in pm/V": {"r²SCAN+rVV10": 14.17, "r²SCAN": 14.14, "PBEsol": 16.07, "LDA": 14.06, "HSE06": 15.51, "methods_agree_on_the_sign": "yes"}, "the wurtzite phase's thickness coupling kt², in %": {"r²SCAN+rVV10": 19.9, "r²SCAN": 19.4, "PBEsol": 20.7, "LDA": 18.6, "HSE06": 21.2, "methods_agree_on_the_sign": "yes"}, "the wurtzite phase's C33, in GPa": {"r²SCAN+rVV10": -231, "r²SCAN": -233, "PBEsol": -223, "LDA": -230, "HSE06": -239, "methods_agree_on_the_sign": "yes"}}, "r²SCAN+rVV10_structure_of_the_wurtzite_phase": {"cell_A": [[9.989, 0.0, 0.0], [0.0, 11.534, 0.0], [0.0, 0.0, 10.224]], "fractional_positions": {"Ga": "0.0000 0.0101 0.0145; 0.1649 0.2426 0.0003; 0.9964 0.0051 0.4978; 0.1514 0.2482 0.5088; 0.9997 0.1673 0.7499; 0.1672 0.4085 0.7485; 0.0068 0.6796 0.2631; 0.1550 0.9135 0.2535; 0.9922 0.5022 0.5099; 0.0019 0.6721 0.7370; 0.1589 0.9175 0.7453; 0.3306 0.1665 0.2568; 0.5048 0.4118 0.2607; 0.5051 0.2474 0.5075; 0.3385 0.5035 0.0173; 0.5019 0.7387 0.0312; 0.5031 0.9218 0.2499; 0.5010 0.9046 0.7452; 0.8356 0.2463 0.0065; 0.6710 0.1642 0.2602; 0.6743 0.0023 0.5072; 0.8384 0.2451 0.5051; 0.6724 0.1653 0.7448; 0.8290 0.4113 0.7471; 0.6585 0.5026 0.0039; 0.8396 0.9170 0.2590; 0.6771 0.5031 0.5040; 0.8368 0.7459 0.4998; 0.6680 0.6737 0.7483; 0.8412 0.9172 0.7429", "Li": "0.9981 0.1590 0.2570; 0.1651 0.7514 0.5133; 0.3288 0.1698 0.7469; 0.3273 0.6791 0.2469; 0.3385 0.6713 0.7346; 0.6700 0.6661 0.2531", "Zr": "0.1588 0.4065 0.2369; 0.9954 0.4918 0.9742; 0.1750 0.7488 0.9729; 0.3332 0.0019 0.9919; 0.5008 0.2548 0.0007; 0.3275 0.0053 0.5058; 0.4978 0.4217 0.7366; 0.3243 0.5021 0.4806; 0.5093 0.7493 0.4687; 0.6715 0.9975 0.9939; 0.8255 0.4182 0.2509; 0.8320 0.7503 0.0092", "N": "0.9958 0.9953 0.1968; 0.1739 0.2389 0.1874; 0.9953 0.1663 0.4519; 0.1417 0.4111 0.4395; 0.9986 0.0039 0.6925; 0.1543 0.2522 0.6966; 0.9972 0.1703 0.9440; 0.1798 0.4105 0.9525; 0.9925 0.5097 0.1766; 0.1521 0.7582 0.1787; 0.9949 0.6591 0.4503; 0.1580 0.9272 0.4426; 0.9974 0.4983 0.7094; 0.1622 0.7544 0.7373; 0.9929 0.6619 0.9378; 0.1560 0.9322 0.9434; 0.3341 0.0032 0.1994; 0.5020 0.2444 0.2045; 0.3306 0.1839 0.4488; 0.5148 0.4135 0.4558; 0.3344 0.9892 0.7066; 0.5138 0.2489 0.6991; 0.3322 0.1728 0.9478; 0.4956 0.4256 0.9431; 0.3393 0.4833 0.2111; 0.5073 0.7629 0.2150; 0.3337 0.6674 0.4484; 0.5091 0.9356 0.4423; 0.3191 0.4895 0.6825; 0.5193 0.7535 0.6780; 0.3493 0.6584 0.9623; 0.5039 0.9019 0.9428; 0.6713 0.0038 0.1955; 0.8207 0.2501 0.1920; 0.6700 0.1662 0.4503; 0.8333 0.4114 0.4555; 0.6701 0.9992 0.7023; 0.8328 0.2490 0.6972; 0.6735 0.1690 0.9396; 0.8142 0.4078 0.9430; 0.6539 0.4921 0.1895; 0.8418 0.7548 0.2020; 0.6823 0.6572 0.4476; 0.8320 0.9154 0.4498; 0.6788 0.5076 0.6961; 0.8359 0.7525 0.6971; 0.6606 0.6617 0.9453; 0.8466 0.9212 0.9379"}}, "run_times": ["one phase's search with PET-MAD, and its r²SCAN+rVV10 relaxations in our DFT code, 2 runs (96 atoms): 111 to 205 s each on 8 vCPUs (AMD EPYC).", "r²SCAN+rVV10 relaxations and responses to fields and strains, for 1 phase, in our DFT code (96 atoms): 6,628 s on 16 vCPUs (Intel Xeon).", "the phases relaxed again in r²SCAN, in our DFT code, with steps from PET-MAD (96 atoms): 77 s on 8 vCPUs (AMD EPYC).", "r²SCAN relaxations and responses to fields and strains, for 1 phase, in our DFT code (96 atoms): 2,423 s on 16 vCPUs (AMD EPYC).", "the phases relaxed again in PBEsol, in our DFT code, with steps from PET-MAD (96 atoms): 29 s on 8 vCPUs (AMD EPYC).", "PBEsol relaxations and responses to fields and strains, for 1 phase, in our DFT code (96 atoms): 1,640 s on 16 vCPUs (AMD EPYC).", "the phases relaxed again in LDA, in our DFT code, with steps from PET-MAD (96 atoms): 58 s on 8 vCPUs (AMD EPYC).", "LDA relaxations and responses to fields and strains, for 1 phase, in our DFT code (96 atoms): 1,603 s on 16 vCPUs (AMD EPYC).", "HSE06 relaxations and responses to fields and strains, for 1 phase, in our DFT code (96 atoms): 7,598 s on 16 vCPUs (AMD EPYC)."]}